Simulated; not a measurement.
{"formula": "SrHfSi2O7", "space_group": "C2", "property": "electric field gradients and quadrupole couplings", "method": {"name": "r²SCAN", "program": "dft", "known_error": "In our tests on 74 crystals, 83 quadrupole couplings of various elements lay typically 10% from the measured ones, and within 25% four times in five, though small ones can be far off."}, "notes": ["The gradients are for atoms at rest. Vzz is the tensor's principal value of largest size. A coupling is the size of eQVzz/h, for the isotope's tabulated quadrupole moment Q (Stone, IAEA, INDC(NDS)-0833, 2021). A site's number counts its element's sites in the structure's order.", "Spin–orbit coupling is left out, which can move the gradients at and beside Hf. In our tests it moved some heavy elements' by next to nothing, and Bi's in Bi₂Se₃ by over half.", "The remaining notes are on the crystal's structure and ground state.", "The gap in r²SCAN is typically 20 to 30% too narrow, by our tests."], "caution": "Some of these results are doubtful; see the notes after them.", "values": {"sites": {"Sr": {"Vzz_1e21_V_per_m2": 12.9, "asymmetry": 0.61, "isotope": "87Sr", "quadrupole_coupling_size_MHz": 94.8, "highest_NQR_line_MHz": 15.3}, "Hf": {"Vzz_1e21_V_per_m2": -15.0, "asymmetry": 0.39, "isotope": "177Hf", "quadrupole_coupling_size_MHz": 1219, "highest_NQR_line_MHz": 257}, "Si": {"Vzz_1e21_V_per_m2": 2.39, "asymmetry": 0.97}, "O1": {"Vzz_1e21_V_per_m2": 7.94, "asymmetry": 0.31, "Vzz_axis": "at 20° to its shortest bond (to Si)", "isotope": "17O", "quadrupole_coupling_size_MHz": 4.92, "highest_NQR_line_MHz": 1.45}, "O2": {"Vzz_1e21_V_per_m2": 6.14, "asymmetry": 0.54, "Vzz_axis": "at 15° to its shortest bond (to Si)", "isotope": "17O", "quadrupole_coupling_size_MHz": 3.8, "highest_NQR_line_MHz": 1.09}, "O3": {"Vzz_1e21_V_per_m2": 5.87, "asymmetry": 0.37, "Vzz_axis": "towards a neighbouring Si", "isotope": "17O", "quadrupole_coupling_size_MHz": 3.63, "highest_NQR_line_MHz": 1.06}, "O4": {"Vzz_1e21_V_per_m2": 5.73, "asymmetry": 0.15, "Vzz_axis": "towards a neighbouring Si", "isotope": "17O", "quadrupole_coupling_size_MHz": 3.55, "highest_NQR_line_MHz": 1.06}}}, "structure": {"cell": {"a": 7.023, "b": 8.707, "c": 4.674, "beta": 100.18}, "sites": [["Sr", "2a", 0, 0, 0], ["Hf", "2a", 0, 0.5993, 0], ["Si", "4c", 0.2095, 0.2749, 0.4256], ["O", "2b", 0, 0.2101, 0.5], ["O", "4c", 0.1361, 0.7794, 0.276], ["O", "4c", 0.1737, 0.436, 0.2461], ["O", "4c", 0.2218, 0.6428, 0.7806]], "relaxed_in": "r²SCAN", "starting_structure": "a calculated one from the Open Quantum Materials Database"}, "ground_state": {"method": "r²SCAN", "program": "dft", "energy_above_hull_meV_per_atom": 26, "magnetic_order": "none"}, "notes_on_the_results": {"notes": ["By Löwdin's projections, O1's p orbital along the axis of Vzz holds 1.59 electrons, and the two across it 1.79 each on average; O2's p orbital along the axis of Vzz holds 1.61 electrons, and the two across it 1.76 each on average; O3's p orbital along the axis of Vzz holds 1.61 electrons, and the two across it 1.76 each on average. These counts move charge from anions to cations, so they compare only between sites with like neighbours, and to about 0.03 electron. In our tests such counts followed large changes of a gradient, but not always those of about 10%.", "Where the asymmetry is near 1, Vzz's sign and axis say little.", "The remaining notes are on the crystal's structure and ground state.", "The crystal lies 26 meV per atom above another structure of this formula, one from OQMD in space group P2_1/c."]}, "run_times": {"this_property": ["r²SCAN single point with electric field gradients (11 atoms, 288 k-points): 17 s on 4 vCPUs (AMD EPYC).", "r²SCAN single point (11 atoms, 288 k-points): 23 s on 4 vCPUs (AMD EPYC).", "Together these used 2.7 vCPU-minutes."]}}